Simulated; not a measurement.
{"material": "amorphous Sb₂₇As₂₂Sn₁₅Te₃₆", "nominal_atomic_percent": {"As": 22.0, "Sb": 27.0, "Sn": 15.0, "Te": 36.0}, "how_its_cells_were_made": "A learned potential (a NEP) cooled 6 melts of about 100 atoms (starting temperature 1200 K) at 0.7 to 2.1 K/ps, under 0.3 GPa, and another, PET-MAD, annealed them. VASP, in r²SCAN+rVV10 without spin, then relaxed each glass's atoms and volume at 0 K. The melts were cooled under a load, which was chosen to bring six trial glasses near their measured densities. So fast a quench leaves more disorder than a real glass has, and the composition may really crystallise or unmix.", "cells": 6, "density": {"method": "The volume that VASP's r²SCAN+rVV10 gave after the learned potential's quench.", "known_error": "It was about 4% under the measured density in 32 chalcogenide glasses and films.", "g_per_cm3": 5.91}, "thermal_conductivity": {"method": "Calculated by the harmonic theory of Allen and Feldman, in r²SCAN+rVV10 without spin, by our plane-wave PAW DFT code. That relaxed each cell's atoms again at its volume, to 0.003 eV/Å, and found its force constants by perturbation theory, at 300 eV and Γ. They were interpolated to 4×4×4 wavevectors. The long-ranged forces of the Born charges are left out in every cell, where the filled and empty levels at that k-point, which may be a defect's, lie within 0.5 eV, and the levels there are smeared by 0.05 eV. A mode's diffusivity sums its couplings to the others by the heat flux, and we gave that sum's delta function a Gaussian's standard deviation of 0.29 to 0.32 meV, which is four spacings of the lower half of the modes. The modes have Bose–Einstein statistics, and the structure is frozen at every temperature. Anharmonicity, the long free paths of sound waves, any electrons' heat and a film's interfaces are left out.", "known_error": "It usually reads low, and it failed its check on changes. For about 35 chalcogenide glasses and films at room temperature, it gave a median of about 0.75 of the measured value, and 0.6 to 1.15 for eight in ten. Most bulk selenides read about 0.7, as did Ge₂Sb₂Te₅, the best-measured film, while one laboratory's films and two Te-rich glasses mostly read high. It followed the changes among bulk Ge–Ga–Se glasses, but among like tellurides it did worse than assuming none. Other temperatures are unchecked, and many such glasses soften or crystallise below 600 K.", "numerical_tests": "In tests on about ten chalcogenide cells, another k-point moved the value at 300 K by up to 4%, and the recommended 500 eV by about 1% at most. Leaving out the Born charges' forces lowered it by 2 to 6%. VASP's force constants, with our own sum, gave 7% more in one cell. Twice the atoms moved GeSe₂'s by −1 ± 3%.", "cautions": ["Some of these results are doubtful; see the notes after them."], "at_300_k_w_per_m_k": 0.167, "its_standard_error_over_the_cells": 0.004, "by_cell_at_300_k_w_per_m_k": {"1": 0.166, "2": 0.157, "3": 0.179, "4": 0.16, "5": 0.18, "6": 0.161}, "thermal_diffusivity_at_300_k_mm2_per_s": 0.132, "by_temperature_w_per_m_k": {"100 K": 0.157, "150 K": 0.163, "200 K": 0.165, "250 K": 0.167, "300 K": 0.167, "400 K": 0.168, "500 K": 0.168, "600 K": 0.168}, "notes_on_the_results": {"cautions": ["In cell 4, some interpolated modes away from Γ are imaginary, and are left out."]}}, "minimum_thermal_conductivity": {"method": "Cahill and Pohl's formula, for comparison, with the speeds of sound from Voigt's averages of VASP's r²SCAN+rVV10 elastic constants. For those a learned potential proposed how the ions follow a strain.", "known_error": "It reads high. For about 35 chalcogenides, the value at 300 K was a median 1.3 times the measured one, and 1.1 to 2.1 for eight in ten. Such cells' Young's moduli average about 14% under the measured ones, so the speeds are probably a little low.", "longitudinal_and_transverse_speeds_km_per_s": [2.47, 1.35], "at_300_k_w_per_m_k": 0.28, "at_high_temperature_w_per_m_k": 0.29}, "thermodynamics": {"method": "Our harmonic sums over the same r²SCAN+rVV10 modes of our DFT code, at constant volume.", "known_error": "They weren't checked against measurements. They leave out anharmonicity, expansion, the glass transition and the configurational entropy.", "heat_capacity_j_per_g_k": {"100 K": 0.18, "150 K": 0.2, "200 K": 0.208, "250 K": 0.213, "300 K": 0.215, "400 K": 0.217, "500 K": 0.218, "600 K": 0.219}, "vibrational_entropy_at_300_k_j_per_k_and_mole_of_atoms": 47.8, "zero_point_energy_mev_per_atom": 19.0}, "vibrations": {"method": "Our sums over the same harmonic r²SCAN+rVV10 modes and Allen–Feldman diffusivities of our DFT code, with the cells pooled. A participation ratio is 1 where all atoms share a mode's energy equally.", "known_error": "They weren't checked against measurements. In four cells of various glasses, VASP's wavenumbers agreed within about 5 cm⁻¹ (root mean square). So small a cell describes the lowest band poorly, and overstates a localised mode's participation ratio.", "columns": ["per cent of the modes", "their mean diffusivity in mm²/s", "per cent of the conductivity at 300 K", "their mean participation ratio at Γ"], "by_wavenumber_per_cm": {"0 to 20": [2.8, 0.539, 11.6, 0.36], "20 to 40": [11.1, 0.305, 26.3, 0.48], "40 to 60": [15.4, 0.209, 25.0, 0.49], "60 to 80": [14.4, 0.154, 17.2, 0.45], "80 to 100": [10.7, 0.099, 8.2, 0.35], "100 to 120": [8.8, 0.065, 4.4, 0.26], "120 to 140": [8.5, 0.047, 3.1, 0.22], "140 to 160": [9.8, 0.039, 2.8, 0.2], "160 to 180": [6.9, 0.019, 1.0, 0.12], "180 to 200": [5.4, 0.009, 0.4, 0.07], "200 to 220": [3.2, 0.005, 0.1, 0.05], "220 to 240": [2.0, 0.002, 0.0, 0.04], "240 to 260": [1.1, 0.002, 0.0, 0.03]}}, "notes_on_the_results": {"remarks": ["3 of the 6 melts showed Bragg peaks at first, and ended amorphous only when cooled again, faster."]}, "run_times": ["r²SCAN+rVV10 relaxation, perturbation theory and Allen–Feldman sums in our DFT code, 6 runs (98 to 102 atoms): 838 to 3,019 s each on 16 vCPUs (AMD EPYC)."]}